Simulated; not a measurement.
{"formula": "FeRu4Ir4", "space_group": "I4/mmm", "property": "Mössbauer parameters", "of": {"nucleus": "99Ru"}, "method": {"name": "r²SCAN", "program": "dft", "known_error": "In our tests its isomer shifts missed 11 measured ones by 0.06 mm/s on average, of a range of 1.9."}, "notes": ["The parameters are for atoms at rest. Velocities are for the γ ray of 89.4 keV. The coupling is eQVzz, for the excited level's tabulated quadrupole moment Q of +231 mb (Stone, IAEA, INDC(NDS)-0833, 2021).", "The hyperfine field rests on the calculated magnetic order, leaves out its orbital and dipolar parts, which can be as large, and isn't given as a value. In our tests on two oxides, with parallel spins, it was 0.9 and 2.9 times the measured one.", "The isomer shift is against Ru metal, from the density at the nucleus by a straight line that is fitted to the measured shifts of 11 sites. Four of those are complex ions, which we calculated in salts of our own choice. We haven't compared this nucleus's calculated couplings with measured ones.", "Spin–orbit coupling is left out, which can move the gradients at and beside Ir. In our tests it moved some heavy elements' by next to nothing, and Bi's in Bi₂Se₃ by over half.", "The gradients are those of the magnetic state, whose order, uneven filling of the orbitals or slight distortion can give a site a gradient or an asymmetry that the structure's symmetry forbids.", "The remaining notes are on the crystal's structure and ground state.", "r²SCAN puts the magnetic metals Cr, Fe and Co too low in energy beside many of their compounds, so one that has been made can seem unstable, most of all where that element is among its competing phases.", "r²SCAN can give a metal moments that are too large, or that the real one lacks, and can choose the wrong order."], "values": {"sites": {"Ru": {"isomer_shift_mm_per_s": -0.06, "quadrupole_coupling_mm_per_s": 0.15, "Vzz_1e21_V_per_m2": 1.9, "asymmetry": 0.11, "Vzz_axis": "at right angles to c (along its bonds to Fe and Ru)", "contact_hyperfine_field_T": null}}}, "structure": {"cell": {"a": 8.064, "c": 3.795}, "sites": [["Fe", "2a", 0, 0, 0], ["Ru", "8i", 0.338, 0, 0], ["Ir", "8h", 0.3324, 0.3324, 0]], "relaxed_in": "r²SCAN", "starting_structure": "a calculated one from the Alexandria database"}, "ground_state": {"method": "r²SCAN", "program": "dft", "energy_above_hull_meV_per_atom": 83, "magnetic_order": "ferromagnetic"}, "notes_on_the_results": {"notes": ["At Ru the calculation gives a contact hyperfine field of −0.9 T, counted as positive along the crystal's net spin moment.", "By Löwdin's projections, Ru's d orbitals hold 7.22 electrons, and dxy + dx²−y² − (dxz + dyz)/2 − dz² is −0.01, with z along the axis of Vzz. These counts move charge from anions to cations, so they compare only between sites with like neighbours, and to about 0.03 electron. A positive imbalance makes Vzz more positive, but uneven p orbitals, which aren't counted, often outweigh it."]}, "run_times": {"this_property": ["r²SCAN single point with electric field gradients, 2 runs (9 atoms, spin-polarised): 43 s (1,536 k-points) and 92 s (3,000 k-points) on 16 vCPUs (AMD EPYC).", "r²SCAN single point (9 atoms, 648 k-points, spin-polarised): 78 s on 4 vCPUs (AMD EPYC).", "Together these used 41 vCPU-minutes."]}}